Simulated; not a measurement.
{"formula": "La2Zn4InSi3", "space_group": "P-4m2", "property": "optical response and colour of a metal", "method": {"name": "r²SCAN", "program": "dft", "known_error": "In our tests on 21 metals, its reflectance near 633 nm missed the measured one by 4 percentage points in the median, but by 19 to 28 in copper, TiN and AuAl₂, and in an earlier test by 38 in VN."}, "notes": ["The spectrum is that of independent particles, without local fields or spin–orbit coupling. The free electrons' damping isn't calculated, but taken as 0.1 eV. The transitions between bands are smeared by 0.1 eV, and their lifetimes, which would smooth peaks and dips, are left out.", "A reflectance is a flat surface's at normal incidence, and the colour is that of its mirror reflection in daylight. They and ε are means over polarisations. The film is free-standing and has that mean ε, and the sunlight is AM1.5G. The sphere is far smaller than the wavelength, and a value for a range is a mean over photon energy. The dip is the lowest clear local minimum from 390 to 750 nm, and its place is only rough.", "r²SCAN misplaces the f levels of La, so the transitions from or to them are unreliable.", "The lowest plasmon is taken as the first energy at which ε₁ rises through zero with an ε₂ under 2, or under 5 if that zero is sharp. The strongest peak of energy loss can lie far higher. Over 8 eV ε₁ often grazes zero, so the plasmon can be many eV wide, and another zero could have counted. Its energy hasn't been tested against measurement."], "structure": {"cell": {"a": 4.36, "c": 10.346}, "sites": [["La", "2g", 0, 0.5, 0.2436], ["Zn", "1a", 0, 0, 0], ["Zn", "1b", 0.5, 0.5, 0], ["Zn", "2g", 0, 0.5, 0.6411], ["In", "1c", 0.5, 0.5, 0.5], ["Si", "1d", 0, 0, 0.5], ["Si", "2g", 0, 0.5, 0.8726]], "relaxed_in": "r²SCAN", "starting_structure": "a calculated one from the Alexandria database"}, "values": {"unscreened_plasma_energy_of_free_electrons_eV": 3.93, "least_unscreened_plasma_energy_over_polarisations_eV": 2.64, "polarisation_of_plasmon_and_onset": "across c", "lowest_plasmon_eV": 13.66, "interband_onset_eV": null, "reflectance_percent": {"450 nm": 56, "550 nm": 56, "633 nm": 57, "650 nm": 57}, "permittivity_at_633_nm": {"ε1": 1.8, "ε2": 25}, "dip_in_reflectance": {"wavelength_nm": 410, "reflectance_percent": 55}, "interband_ε2": {"0.5 eV": 45, "0.75 eV": 49, "1 eV": 42, "1.25 eV": 30, "1.5 eV": 26, "2 eV": 25, "3 eV": 19, "5 eV": 7.6}, "colour_CIELAB": {"L*": 80, "a*": 0, "b*": 0, "C*": 0}, "sunlight_absorbed_by_an_opaque_piece_percent": 40, "daylight_through_a_10_nm_film_percent": 18, "width_of_hyperbolic_range_eV": 0.0, "absorption_of_a_small_sphere_in_water_um2_per_um3": {"400 to 700 nm": 12, "700 to 1350 nm": 4.4}, "mean_interband_ε2_from_800_to_2500_nm": 38}, "ground_state": {"method": "r²SCAN", "program": "dft", "energy_above_hull_meV_per_atom": 60, "magnetic_order": "none"}, "notes_on_the_results": {"notes": ["The free electrons' plasma energy is 3.93 eV (4.4 across c and 2.6 along c). The plasmon is given for light polarised across c, where the crystal conducts best. With the transitions between bands, the lowest plasmon lies at 13.66 eV, where that polarisation's ε₁ rises through zero and ε₂, with the free electrons' part, is 0.36.", "For light polarised across c, the ε₂ of the transitions between bands is already over 1 at 0.3 eV, the lowest energy that is looked at, so no onset is given. A clear window, in which it stays under 1 just above the plasmon, is looked for only where the plasmon lies under 5 eV.", "At 633 nm, by axis, ε is −0.49 + 25i across c and 6.5 + 27i along c. Depending on the polarisation, it reflects 57% across c and 55% along c, a contrast of 2 points.", "The absorption of a small sphere of it in water has no strong, clear peak between 0.5 and 5 eV, but rises to 67 μm² per μm³ by 5 eV. The sphere's plasmon needs ε₁ near −3.5 and a small ε₂.", "From 0.40 eV to 2.39 eV, ε₁ is negative for one polarisation and positive for another. But to count as hyperbolic it has to be larger in size than ε₂ in both, and no such range is 0.05 eV wide. Within that stretch it comes nearest at 0.54 eV, where ε is −25 + 64i across c and 14 + 39i along c."]}, "run_times": {"this_property": ["r²SCAN single point with independent-particle optics (10 atoms, 294 k-points, 147-point k-mesh for the optics, 130 bands, k·p interpolation between the k-points): 71 s on 4 vCPUs (Intel Xeon)."]}}